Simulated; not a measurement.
{"formula": "(NH4)2Cu3(PO3F)4", "space_group": "P2_1/c", "property": "magnetic ground state among collinear orders", "method": {"name": "r²SCAN+U+rVV10 (U = 3 eV on Cu)", "program": "dft", "known_error": "It can choose the wrong order, or give one to a crystal that really has none, and on three antiferromagnets of divalent Cu in our tests, r²SCAN with a U made the strongest coupling 1.3 to 1.9 times the measured one. Its competing phases and elements may have used any of our builds. Put on one zero, their energies agreed within 0.13 meV per atom in nine of ten, but about one magnetic run in fifty ended in another state."}, "notes": ["The moments are spins alone, and a site's is that within a sphere whose radius is about 0.4 of its atom's shortest bond.", "A label such as Cu1 counts that element's sites, in the structure's order.", "In our tests on ten oxides and oxychlorides of divalent Cu, the gap in r²SCAN with a U missed measured ones by 0.4 eV on average, and was from 1.0 too narrow to 0.4 too wide."], "caution": "Some of these results are doubtful; see the notes after them.", "values": {"magnetic_order": "antiferromagnetic", "kind_of_order_is_decided_in_this_method": true, "net_moment_μB_per_formula_unit": 0.0, "site_moments_μB": {"Cu1": [0.75, -0.75], "Cu2": [0.77, -0.77], "O3": [0.04, -0.04], "O4": [0.04, -0.04], "O5": [0.04, -0.04], "O6": [0.04, -0.04]}, "list_of_orders": [{"order": "the ground state's order (spins opposed in all of the Cu1–Cu2 pairs at 3.38 Å, none at 3.85 Å and all at 7.28 Å)", "energy_meV_per_magnetic_atom": -3.5}, {"order": "spins opposed in all of the Cu1–Cu2 pairs at 3.38 Å, none at 3.85 Å and none at 7.28 Å", "energy_meV_per_magnetic_atom": -3.5}, {"order": "spins opposed in all of the Cu1–Cu2 pairs at 3.38 Å, all at 3.85 Å and none at 7.28 Å", "energy_meV_per_magnetic_atom": -2.6}, {"order": "spins opposed in all of the Cu1–Cu2 pairs at 3.38 Å, all at 3.85 Å and all at 7.28 Å", "energy_meV_per_magnetic_atom": -2.6}, {"order": "parallel spins", "energy_meV_per_magnetic_atom": 0}]}, "structure": {"cell": {"a": 7.699, "b": 9.467, "c": 9.076, "beta": 95.07}, "sites": [["N", "4e", 0.3737, 0.0409, 0.3225], ["H", "4e", 0.2892, 0.1116, 0.3646], ["H", "4e", 0.3156, 0.0045, 0.2221], ["H", "4e", 0.3827, 0.5428, 0.8944], ["H", "4e", 0.4914, 0.0859, 0.3053], ["Cu", "2a", 0, 0, 0], ["Cu", "4e", 0.117, 0.6411, 0.1802], ["P", "4e", 0.1098, 0.1906, 0.6171], ["P", "4e", 0.3241, 0.678, 0.4804], ["O", "4e", 0.0336, 0.1622, 0.1465], ["O", "4e", 0.057, 0.0806, 0.7219], ["O", "4e", 0.0924, 0.1579, 0.4528], ["O", "4e", 0.2267, 0.565, 0.5595], ["O", "4e", 0.2751, 0.6722, 0.0209], ["O", "4e", 0.3275, 0.6563, 0.3155], ["F", "4e", 0.3131, 0.2087, 0.651], ["F", "4e", 0.4839, 0.1565, 0.952]], "relaxed_in": "r²SCAN+U+rVV10 (U = 3 eV on Cu)", "starting_structure": "a measured one from the Crystallography Open Database"}, "ground_state": {"method": "r²SCAN+U+rVV10", "program": "dft", "energy_above_hull_meV_per_atom": 0}, "notes_on_the_results": {"notes": ["By their coarse meshes of k-points, the list's energies can be several meV off.", "The lowest calculated mixture of competing phases rests on the fitted energy of Cu, with which that metal's compounds are usually off by 0.1 eV for each of its atoms, and seldom by over 0.3. Alloys and other metal-rich compounds of Cu are left out in r²SCAN+U+rVV10, and one of them might lower the mixture.", "Spins are opposed in all of the Cu1–Cu2 pairs at 3.39 Å and in none at 3.84 Å. The spins form alternating (010) layers, 1.3 to 2.1 Å apart.", "This is the lowest state found from 19 collinear starts. The list's distances and energies, per Cu, are from rougher runs with fewer k-points, on the structure relaxed from parallel spins. With the two compared states relaxed and with the full k-points, this state lies 3.6 meV per Cu below parallel spins. The list leaves out further states, from −2.4 up.", "The electrons with a U may settle in several states, and this is the lowest that a search found in this cell."]}}